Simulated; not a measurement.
{"formula": "Cs3Na3PbBr8", "space_group": "R-3m", "property": "spin–orbit splittings at the band edges", "method": {"name": "r²SCAN with spin–orbit coupling", "program": "dft", "known_error": "In our tests on 11 semiconductors with no atom heavier than tellurium, r²SCAN's split-off energies were typically 5% under the measured ones (in Carrier and Wei, arXiv:cond-mat/0403409), while its gaps are usually too narrow, and its spin splittings have had only one test against measurement (Sakano et al., arXiv:1205.3005)."}, "notes": ["The bands, and so the gap, were made self-consistent with spin–orbit coupling, with no atom moved.", "The crystal has an inversion, which with time reversal keeps every level twofold, so no band's spins are split.", "The ground state's gap with the coupling is from another run, whose band edges were sought in another way.", "Coordinates of k are in the reciprocal axes of the conventional cell.", "The remaining notes are on the crystal's structure and ground state.", "Without spin–orbit coupling, the gap in r²SCAN+rVV10 of a halide of Tl or Pb is typically about 10% too narrow.", "With spin–orbit coupling a gap in r²SCAN+rVV10 is usually too narrow, so it needn't be nearer the real one than the gap without."], "values": {"r²SCAN_gap_without_the_coupling_eV": 3.97, "r²SCAN_gap_with_the_coupling_eV": 3.45, "valence_top_at": "near k = (0.25, 0.37, 0.87)", "conduction_bottom_at": "zone-boundary point k = (0, 0, 1.5)", "valence_spin_splitting_meV": 0, "valence_spin_splitting_coefficient_α_eV_Å": 0, "conduction_spin_splitting_meV": 0, "conduction_spin_splitting_coefficient_α_eV_Å": 0}, "structure": {"cell": {"a": 8.78, "c": 24.627}, "sites": [["Cs", "9d", 0.5, 0, 0.5], ["Na", "9e", 0.5, 0, 0], ["Pb", "3a", 0, 0, 0], ["Br", "6c", 0, 0, 0.2679], ["Br", "18h", 0.1684, 0.8316, 0.0665]], "relaxed_in": "r²SCAN+rVV10", "starting_structure": "a calculated one from the Alexandria database"}, "ground_state": {"method": "r²SCAN+rVV10", "program": "dft", "energy_above_hull_meV_per_atom": 54, "magnetic_order": "none"}, "notes_on_the_results": {"notes": ["Without the coupling, neither edge is a threefold level that lies clear of the other bands, so no split-off energy is given."]}, "run_times": {"this_property": ["r²SCAN single point, 2 runs (15 atoms): 8 s (25 k-points) and 15 s (108 k-points) on 4 vCPUs (Intel Xeon).", "r²SCAN single point with band energies (15 atoms, 25 k-points, bands at 30 k-points): 17 s on 16 vCPUs (Intel Xeon).", "r²SCAN single point with band energies, 2 runs (15 atoms, 25 k-points): 11 s (bands at 17 k-points) and 13 s (bands at 15 k-points) on 4 vCPUs (Intel Xeon).", "r²SCAN+SOC single point with band energies (15 atoms, 25 k-points, with a search for the band edges over many further k-points): 21 s on 16 vCPUs (Intel Xeon).", "Together these used 13 vCPU-minutes."]}}